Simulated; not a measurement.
{"formula": "Rb2Au2NpTe4", "space_group": "C2/m", "property": "Mössbauer parameters", "of": {"nucleus": "237Np"}, "method": {"name": "r²SCAN+rVV10", "program": "dft", "known_error": "In our tests its isomer shifts missed 6 measured ones by 6 mm/s on average, of a range of 92."}, "notes": ["The parameters are for atoms at rest. They are calculated with harder PAW data than usual. Velocities are for the γ ray of 59.54 keV. The coupling is eQVzz, for the ground level's tabulated quadrupole moment Q of +3886 mb (Stone, IAEA, INDC(NDS)-0833, 2021).", "The isomer shift is against NpAl₂, from the density at the nucleus by a straight line that is fitted to the measured shifts of 6 sites. So few sites, of which only one is in a metal, make the known error itself unsure. The one of Np(VI) was missed by 16 mm/s when it was left out of the fit. We haven't compared this nucleus's calculated couplings with measured ones.", "Spin–orbit coupling is left out, which can move the gradients at and beside Au, Np and Te. In our tests it moved some heavy elements' by next to nothing, and Bi's in Bi₂Se₃ by over half.", "The gradients are those of the magnetic state, whose order, uneven filling of the orbitals or slight distortion can give a site a gradient or an asymmetry that the structure's symmetry forbids.", "The remaining notes are on the crystal's structure and ground state.", "A partly filled 5f shell has several states in r²SCAN, and a calculation can end in one that is up to 0.1 eV per atom above the lowest, with another gap and another ranking of the magnetic orders. In our tests, r²SCAN's volumes for metals with moments on uranium, plutonium or americium ran from 6% too small to 15% too large.", "The ground state's moments on neptunium are the spins alone, without the orbital moments that spin–orbit coupling brings. The real moments on neptunium, and their order, may be quite different, and in many such metals they vanish.", "DFT can miss strong correlation in the 5f bands of neptunium, so the real states at the Fermi level may be quite different.", "r²SCAN+rVV10 can give a metal moments that are too large, or that the real one lacks, and can choose the wrong order."], "caution": "The crystal's structure or ground state is in some doubt; see the notes after the results.", "values": {"sites": {"Np": {"isomer_shift_mm_per_s": 18, "quadrupole_coupling_mm_per_s": null}}}, "structure": {"cell": {"a": 17.853, "b": 4.566, "c": 7.998, "beta": 110.96}, "sites": [["Rb", "4i", 0.1444, 0, 0.5989], ["Au", "4i", 0.3693, 0, 0.787], ["Np", "2a", 0, 0, 0], ["Te", "4i", 0.1935, 0, 0.1441], ["Te", "4i", 0.4861, 0, 0.2526]], "relaxed_in": "r²SCAN+rVV10", "starting_structure": "a calculated one from the Alexandria database"}, "ground_state": {"method": "r²SCAN+rVV10", "program": "dft", "energy_above_hull_meV_per_atom": 45, "magnetic_order": "antiferromagnetic", "kind_of_order_is_decided_in_this_method": false}, "notes_on_the_results": {"notes": ["At Np the calculation gives a quadrupole coupling eQVzz of +39.07 mm/s, from Vzz = +20.0 at 51° to its shortest bond (to Te) and η = 0.73, with Vzz in 10²¹ V/m².", "No quadrupole coupling is given as a value, since the f shell may be partly filled, and this calculation can't be relied on for which of its orbitals are filled.", "No hyperfine field is given, since at Np it usually comes mostly from the 5f electrons' orbital moment, which needs spin–orbit coupling.", "The remaining notes are on the crystal's structure and ground state.", "The magnetic order is undecided, since the lowest states are too close to rank with confidence.", "An earlier run with moments ended about 15 meV per atom below the ground state that is given, in a state of the electrons that the final runs didn't find again. So the crystal's energy is probably too high by about that, and the differences between its magnetic orders are in doubt."]}, "run_times": {"this_property": ["r²SCAN+rVV10 single point with electric field gradients (18 atoms, 400 k-points, spin-polarised, 800 eV cutoff): 26 min on 32 vCPUs (Intel Xeon).", "r²SCAN+rVV10 single point with electric field gradients (18 atoms, 180 k-points, spin-polarised, 800 eV cutoff): 46 min on 16 vCPUs (Intel Xeon).", "Together these used 26 vCPU-hours."]}}